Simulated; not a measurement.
{"formula": "GaNb3(PO4)6", "space_group": "R3", "property": "lattice thermal conductivity", "of": {"temperature_K": 600}, "method": {"name": "the phonons' Boltzmann equation with three-phonon, four-phonon and isotope scattering, and wave-like tunnelling between branches, on forces from r²SCAN", "program": "The DFT code, phono3py 4.13 and FourPhonon 1.3, with our own scripts for the force constants", "known_error": "In our tests near 300 K, some in PBEsol, crystals that were too anharmonic for this method or had imaginary modes came out at 0.3 to 4 times the measured value."}, "notes": ["The crystal is taken as perfectly ordered, and any mixing of its elements on one kind of site, as in a solid solution, would usually lower the conductivity, and greatly if their masses differ widely.", "An element's sites are numbered in the order in which the structure lists them.", "Wavevectors q are in the reciprocal axes of the conventional cell.", "The remaining notes are on the crystal's structure and ground state.", "In a wide-gap oxide of Ti, V, Nb, Ta, Mo or W, the gap in r²SCAN is typically 0 to 15% below the measured edge of absorption, by our tests."], "caution": "Some of these results are doubtful; see the notes after them.", "structure": {"cell": {"a": 8.607, "c": 22.185}, "sites": [["Ga", "3a", 0, 0, 0.0011], ["Nb", "3a", 0, 0, 0.2181], ["Nb", "3a", 0, 0, 0.4997], ["Nb", "3a", 0, 0, 0.7156], ["P", "9b", 0.0045, 0.726, 0.1054], ["P", "9b", 0.0101, 0.2917, 0.6089], ["O", "9b", 0.0127, 0.1936, 0.2665], ["O", "9b", 0.0191, 0.1938, 0.552], ["O", "9b", 0.0463, 0.8364, 0.7629], ["O", "9b", 0.0541, 0.8468, 0.052], ["O", "9b", 0.1551, 0.682, 0.117], ["O", "9b", 0.1614, 0.6882, 0.8304], ["O", "9b", 0.1718, 0.465, 0.3292], ["O", "9b", 0.182, 0.4631, 0.6169]], "relaxed_in": "r²SCAN", "starting_structure": "a guess, made by putting other elements into another crystal's structure, and relaxing or resizing it with learned potentials"}, "values": {"conductivity_W_per_m_K": null}, "ground_state": {"method": "r²SCAN", "program": "dft", "energy_above_hull_meV_per_atom": 0, "magnetic_order": "none"}, "notes_on_the_results": {"notes": ["The conductivity isn't settled, since the calculation gives its phonons a mean width of 10.5% of their frequencies, which is too wide for the method, whose limit is 8%. That width may be the method's error, since the crystal has stiff bonds, with phonons up to 1304 cm⁻¹, and where such bonds swing, as in a molecular ion, this method can overstate four-phonon scattering. Without four-phonon scattering, whose calculated rates are unsure once they are so high, the mean width would be 4.7%. The fitted force constants give no imaginary phonon.", "The solution itself came to 1.27 W/(m K), as a mean over directions. That and the figures below may be far off, and count as no values. In our tests, crystals that were too anharmonic mostly came out at 0.4 to 0.9 times their measured conductivities, but CuI at 4 times. The force constants were fitted to the forces in 92 randomly displaced supercells, with Born charges found by perturbation theory with r²SCAN.", "By direction, the solution came to 1.30 W/(m K) in the plane of a and b, and 1.21 along c.", "The heat capacity is 2.54 MJ/(m³ K). In displacements as large as classical thermal motion's, the cubic forces are 18% of the harmonic ones. The strongest bonds set that figure, which says little of a loosely held atom. Over all the modes, most of which carry little heat, the phonons' widths are on average 10.5% of their frequencies, and would be 4.7% without four-phonon scattering. Four-phonon collisions make 43% of the scattering of those that carry the heat.", "Half of the heat is carried by phonons below 125 cm⁻¹, and nine tenths below 390, in a spectrum that reaches 1304 and whose widest gap runs from 662 to 913. Half is carried by free paths of over 0.58 nm, in modes that hold 4.5% of the heat capacity. Half is carried by phonons that are faster than 1.9 km/s, and half by those that live longer than 0.35 ps. These medians follow whichever modes still carry the heat, so more scattering can raise them.", "By frequency, in steps of 100 cm⁻¹ from zero, the shares of the heat are 42, 31, 12, 7, 3 and 3%, with 3% above 600. By branch, counted from the lowest at each wavevector, the first 6 carry 9, 18, 2, 3, 3 and 3%, and the other 96 together 62%.", "These are the 8 modes with the largest shares of the heat on this mesh of 225 wavevectors, each with its number of equivalent wavevectors, its frequency, speed and lifetime, and their joint share: branch 2 at q = (0, 1/5, 1/3), ×6, 39 cm⁻¹, 3.5 km/s, 3.3 ps, 6.8%; branch 2 at q = (0, 0, 1/3), ×2, 20 cm⁻¹, 3.9 km/s, 6.1 ps, 3.1%; branch 2 at q = (1/5, 0, 0), ×6, 38 cm⁻¹, 4.1 km/s, 0.75 ps, 2.6%; branch 2 at q = (0, 1/5, 2/3), ×6, 49 cm⁻¹, 3.2 km/s, 1.3 ps, 1.6%; branch 1 at q = (1/5, 0, 0), ×6, 32 cm⁻¹, 3.2 km/s, 0.64 ps, 1.3%; branch 2 at q = (1/5, 0, 1/3), ×6, 43 cm⁻¹, 3.5 km/s, 0.60 ps, 1.2%; branch 1 at q = (0, 1/5, 1/3), ×6, 31 cm⁻¹, 3.4 km/s, 0.62 ps, 1.1%; branch 1 at q = (0, 0, 1/3), ×2, 19 cm⁻¹, 4.0 km/s, 2.1 ps, 1.1%. The modes nearest Γ also stand for the longer waves that the mesh misses, so their shares, and those of the lowest frequencies, depend on the mesh. The four-phonon rates are sampled at random, so the lifetime and share of a mode that is scattered mostly that way can be far off.", "It would be 30% higher without four-phonon scattering, the same with one isotope of each element, and the same by relaxation times, which treat every collision as resisting the flow. Tunnelling between modes gives 81% of it, or 1.0 W/(m K), which is left out of the shares of the heat above. In grains of 100 nm, whose walls scatter every phonon, it is 1.26 W/(m K), or 99% as much. That includes 1.0 W/(m K) of tunnelling, which was calculated again with the walls' scattering added to the modes' widths. Of the heat in those grains, tunnelling aside, half is carried below 127 cm⁻¹ and nine tenths below 391, and the lowest three branches carry 27%. With tunnelling, the conductivity within such a grain is 1.29 W/(m K) along a, 1.29 along b and 1.20 along c. Tunnelling isn't calculated again for the mean values without four-phonon scattering and with one isotope of each element, but is held at 1.0 W/(m K).", "By the fitted force constants, the lowest optical mode at Γ is 51 cm⁻¹, with 90% of its kinetic energy on O (19% on O7 and 18% on O4); and the lowest mode of the waves that double the cell, at q = (1/2, 0, 1/2), is 32 cm⁻¹, with 76% of its kinetic energy on O (17% on O4 and 14% on O3) and 15% on P. Under 40 cm⁻¹ the fit can be off by tens of cm⁻¹, and can hide a weak instability. A mode can be low because its atoms are heavy, so these shares needn't show which atom is held most loosely.", "At 600 K its phonons are strongly damped. Heat then also shifts their frequencies, which is left out, and can change the value by a third or more. The widths and the four-phonon share may be too high, and the conductivity too low, since the crystal has stiff bonds, with phonons up to 1304 cm⁻¹, and where such bonds swing, as in a molecular ion, this method can overstate four-phonon scattering.", "A separate calculation of its harmonic spectrum, by frozen waves, found no imaginary mode at its own wavevectors."]}, "run_times": {"this_property": ["Drawing of randomly displaced supercells: 6 s on 4 vCPUs (AMD EPYC).", "r²SCAN single point, 96 runs: from 8 s (102 atoms, 2 k-points) to 73 s (170 atoms, 4 k-points) on 16 vCPUs (Intel Xeon), summing to 45 min.", "r²SCAN DFPT permittivity and Born charges with their ground state (34 atoms, 25 k-points, further k-points of its own for the field's response): 36 s on 16 vCPUs (Intel Xeon).", "phono3py and FourPhonon, phonon Boltzmann transport with three-phonon scattering and randomly sampled four-phonon processes, after a fit of force constants to given forces (34 atoms, 225 three-phonon q-points): 17 min on 16 vCPUs (AMD EPYC).", "Together these used 17 vCPU-hours."]}}